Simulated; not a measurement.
{"formula": "Rb3BiSc2Se6", "space_group": "C2/m", "property": "band gap", "method": {"name": "HSE06, without phonons or spin–orbit coupling, but for the values that name the coupling", "program": "dft", "known_error": "In our tests on 56 compounds of Tl, Pb or Bi, HSE06 without spin–orbit coupling missed the measured gap by 0.5 eV on average, and was usually too wide."}, "notes": ["HSE06's band edges were sought on its k-mesh, at points where the ground state's bands lie at or near their edges, and where its own levels pointed to a narrower gap. So a place that symmetry doesn't fix is usually taken from those bands, and is only rough.", "The change that spin–orbit coupling makes to the gap is from HSE06 made self-consistent with it.", "In our tests on 16 gaps under 4 eV, HSE06 with the coupling was 0.2 eV narrower than measured on average, and it can be 1 eV narrower in an ionic crystal.", "Coordinates of k are in the reciprocal axes of the conventional cell."], "structure": {"cell": {"a": 7.117, "b": 12.319, "c": 8.191, "beta": 106.84}, "sites": [["Rb", "2a", 0, 0, 0], ["Rb", "4g", 0, 0.3394, 0], ["Bi", "2d", 0, 0.5, 0.5], ["Sc", "4h", 0, 0.1673, 0.5], ["Se", "4i", 0.211, 0, 0.6906], ["Se", "8j", 0.2407, 0.3238, 0.6931]], "relaxed_in": "r²SCAN+rVV10", "starting_structure": "a calculated one from the Alexandria database"}, "values": {"band_gap_eV": 2.86, "gap_type": "indirect", "valence_top_at": "near k = (0.21, 0.04, −0.09)", "conduction_bottom_at": "zone-boundary point k = (0, 1, 0)", "least_direct_gap_eV": 3.2, "least_direct_gap_at": "near k = (0.27, 0.12, −0.27)", "band_gap_with_spin_orbit_eV": 2.51, "gap_type_with_spin_orbit": "indirect, but nearly direct", "least_direct_gap_with_spin_orbit_eV": 2.54}, "ground_state": {"method": "r²SCAN+rVV10", "program": "dft", "energy_above_hull_meV_per_atom": 5, "band_gap_eV": 2.31, "band_gap_with_spin_orbit_eV": 2.14, "magnetic_order": "none"}, "run_times": {"this_property": ["HSE06 single point with band energies, 2 runs (12 atoms): 21 s (18 k-points, bands at 4 k-points) and 32 s (30 k-points, bands at 8 k-points) on 16 vCPUs.", "HSE06+SOC single point with band energies (12 atoms, 18 k-points, bands at 4 k-points): 1.7 min on 32 vCPUs (Intel Xeon).", "Together these used 70 vCPU-minutes."]}}